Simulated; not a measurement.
{"formula": "C11H15N3O3", "space_group": "P2_1", "property": "band gap under pressure", "method": {"name": "r²SCAN+rVV10, from cells of slightly less and more volume with the shape and atoms relaxed, at 0 K", "program": "dft", "known_error": "In our tests of r²SCAN on nine mostly stiff crystals without moments, the gap's dE/d ln V was on average 1.0 eV from the measured one and its dE/dP 7 meV per GPa, though a soft crystal's error per GPa can be many times that."}, "notes": ["Its molecules, chains or layers are only weakly bound to one another, so the modulus, and any slope per GPa, is rough.", "The remaining notes are on the crystal's structure and ground state.", "In a crystal of molecules, the gap in r²SCAN+rVV10 was typically 35 to 45% narrower than by G₀W₀ in our tests."], "caution": "Some of these results are doubtful; see the notes after them.", "structure": {"cell": {"a": 7.731, "b": 7.178, "c": 10.262, "beta": 104.8}, "sites": [["C", "2a", 0.0056, -0.0066, 0.0122], ["C", "2a", 0.0258, 0.0634, 0.1427], ["C", "2a", 0.1133, 0.7462, 0.6921], ["C", "2a", 0.1218, 0.6423, 0.8211], ["C", "2a", 0.156, 0.5, 0.0817], ["C", "2a", 0.1897, 0.7608, 0.4784], ["C", "2a", 0.2358, 0.4667, 0.6056], ["C", "2a", 0.2853, 0.6457, 0.9148], ["C", "2a", 0.3086, 0.5733, 0.047], ["C", "2a", 0.377, 0.1606, 0.8969], ["C", "2a", 0.4889, 0.5153, 0.2749], ["H", "2a", 0.1207, 0.9353, 0.9855], ["H", "2a", 0.1192, 0.6866, 0.3873], ["H", "2a", 0.1632, 0.4498, 0.1823], ["H", "2a", 0.1346, 0.8995, 0.4803], ["H", "2a", 0.1852, 0.3903, 0.6796], ["H", "2a", 0.1866, 0.4002, 0.5076], ["H", "2a", 0.2556, 0.1173, 0.8236], ["H", "2a", 0.3313, 0.7734, 0.4798], ["H", "2a", 0.3822, 0.4635, 0.6352], ["H", "2a", 0.3661, 0.1177, 0.9965], ["H", "2a", 0.3975, 0.7071, 0.8854], ["H", "2a", 0.3899, 0.3123, 0.8952], ["H", "2a", 0.3715, 0.0291, 0.6704], ["H", "2a", 0.4075, 0.6035, 0.3226], ["H", "2a", 0.4479, 0.3704, 0.2815], ["O", "2a", 0.0684, 0.912, 0.6864], ["O", "2a", 0.2214, 0.1379, 0.3447], ["O", "2a", 0.324, 0.9857, 0.1973], ["N", "2a", 0.1715, 0.6582, 0.5959], ["N", "2a", 0.1989, 0.0613, 0.2333], ["N", "2a", 0.4708, 0.5711, 0.1357]], "relaxed_in": "r²SCAN+rVV10", "starting_structure": "a measured one from the Crystallography Open Database"}, "values": {"gap_slope_with_pressure_meV_per_GPa": -59.9, "gap_slope_with_log_volume_eV": 0.69, "least_direct_gap_slope_with_log_volume_eV": 0.75, "hydrostatic_bulk_modulus_GPa": 11.5}, "ground_state": {"method": "r²SCAN+rVV10", "program": "dft", "energy_above_hull_meV_per_atom": 278, "band_gap_eV": 2.12, "magnetic_order": "none"}, "notes_on_the_results": {"notes": ["With 2% less and more volume (steps of 0.02 in ln V), and the shape and atoms relaxed, the pressure changes by +0.25 and −0.21 GPa, which is a bulk modulus of 11.5 GPa. Each 1% of volume changes a by 0.38%, b by 0.01% and c by 0.62%, and the angles too.", "The r²SCAN+rVV10 gap changes by −14 meV when squeezed and by +14 meV when stretched, so dE/d ln V is 0.69 eV and dE/dP is −59.9 meV per GPa.", "The least direct gap changes by −15 meV when squeezed and by +15 meV when stretched, so its dE/d ln V is 0.75 eV and its dE/dP is −65.3 meV per GPa.", "A slope of under 1 eV in the volume is within the method's error, so even its sign is unsure.", "The remaining notes are on the crystal's structure and ground state.", "Its volume ends 6% smaller than in the measured structure from which it began. The calculation leaves out thermal and zero-point expansion."]}, "run_times": {"this_property": ["r²SCAN+rVV10 relaxation in a fixed cell, 9 runs (64 atoms, 72 k-points): from 37 s (1 step) to 3.2 min (10 steps) on 16 vCPUs (Intel Xeon), summing to 15 min.", "r²SCAN+rVV10 single point with band energies, 3 runs (64 atoms, 18 k-points, bands at 46 k-points): 34 to 44 s each on 16 vCPUs (Intel Xeon), summing to 1.9 min.", "Together these used 4.5 vCPU-hours."]}}